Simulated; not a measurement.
{"formula": "Ag(O2)F", "space_group": "Cmcm", "property": "band gap and magnetic moments under pressure", "method": {"name": "r²SCAN+rVV10, from cells of slightly less and more volume with the shape and atoms relaxed, at 0 K", "program": "dft", "known_error": "In our tests of r²SCAN on nine mostly stiff crystals without moments, the gap's dE/d ln V was on average 1.0 eV from the measured one and its dE/dP 7 meV per GPa, though a soft crystal's error per GPa can be many times that, and those tests say nothing of a magnet's slopes."}, "notes": ["Its molecules, chains or layers are only weakly bound to one another, so the modulus, and any slope per GPa, is rough.", "The remaining notes are on the crystal's structure and ground state.", "Where the moments lie on non-metals, the gap in r²SCAN+rVV10 can be far narrower than a hybrid functional's.", "r²SCAN+rVV10 can choose the wrong magnetic order, or give one to a crystal that really has none."], "caution": "Some of these results are doubtful; see the notes after them.", "structure": {"cell": {"a": 4.219, "b": 11.261, "c": 4.365}, "sites": [["Ag", "4c", 0, 0.166, 0.25], ["O", "8g", 0.1441, 0.4435, 0.25], ["F", "4c", 0, 0.7129, 0.25]], "relaxed_in": "r²SCAN+rVV10", "starting_structure": "a calculated one from the Materials Project"}, "values": {"gap_slope_with_pressure_meV_per_GPa": -127, "gap_slope_with_log_volume_eV": 1.93, "least_direct_gap_slope_with_log_volume_eV": 0.93, "log_moment_slope_with_log_volume": 0.65, "hydrostatic_bulk_modulus_GPa": 15.3}, "ground_state": {"method": "r²SCAN+rVV10", "program": "dft", "energy_above_hull_meV_per_atom": 70, "band_gap_eV": 0.99, "magnetic_order": "antiferromagnetic"}, "notes_on_the_results": {"notes": ["With 2% less and more volume (steps of 0.02 in ln V), and the shape and atoms relaxed, in the same magnetic order, the pressure changes by +0.32 and −0.29 GPa, which is a bulk modulus of 15.3 GPa. Each 1% of volume changes a by 0.21%, b by 0.70% and c by 0.09%.", "The r²SCAN+rVV10 gap changes by −38 meV when squeezed and by +39 meV when stretched, so dE/d ln V is 1.93 eV and dE/dP is −126.6 meV per GPa.", "The least direct gap changes by −16 meV when squeezed and by +21 meV when stretched, so its dE/d ln V is 0.93 eV and its dE/dP is −61.1 meV per GPa.", "The integral of the spin density's size, which is 0.45 μB per atom, changes by −1.37% when squeezed and by +1.23% when stretched, so d ln m/d ln V is 0.65.", "A slope of under 1 eV in the volume is within the method's error, so even its sign is unsure.", "The remaining notes are on the crystal's structure and ground state.", "The crystal's relaxation moved far from the starting structure.", "The crystal's relaxation began in space group C2/m with 8 atoms in the primitive cell, and ended within 0.03 Å of the higher symmetry of space group Cmcm."]}, "run_times": {"this_property": ["r²SCAN+rVV10 relaxation in a fixed cell, 11 runs (16 atoms, 192 k-points, spin-polarised): from 15 s (3 steps) to 2.0 min (4 steps) on 16 vCPUs, summing to 6.8 min.", "r²SCAN+rVV10 single point with band energies, 3 runs (16 atoms, 192 k-points, bands at 83 k-points, spin-polarised): 12 to 29 s each on 16 vCPUs, summing to 53 s.", "Together these used 2.1 vCPU-hours."]}}